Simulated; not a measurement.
{"title": "On bare α-Al₂O₃(0001), HfCl₄ converts the oxide: one Al atom leaves with Cl ligands, and the rest of the reagent stays", "sort": "conversion", "process": "A model of a step in thermal atomic layer etching. Materials and reagents are varied systematically, so this pair needn't be a known or workable etch.", "surface": "bare α-Al₂O₃(0001). The reacting atom is one of the top Al atoms, chosen for its low coordination. It starts with 3 O as neighbours.", "notation": "Each energy is that of its equation's right side less the left, so it's negative where energy is released. What isn't in square brackets is a gas.", "series": [{"series": "On oxides, HfCl₄ converts the oxide: a metal atom leaves with Cl ligands, and the rest of the reagent stays", "what_changes": "the surface", "here": "bare α-Al₂O₃(0001)"}, {"series": "On bare α-Al₂O₃(0001), a reagent converts the oxide: one Al atom leaves with Cl ligands, and the rest of the reagent stays", "what_changes": "the reagent", "here": "HfCl₄"}, {"series": "On bare α-Al₂O₃(0001), MCl₄ converts the oxide: one Al atom leaves with Cl ligands, and the rest of the reagent stays", "what_changes": "the central atom M", "here": "Hf"}], "method": {"slab": "The slab was cut from the bulk crystal, with 4 Al–O₃–Al layers, of which the lowest is held. Its back is bare and relaxed. For this record DFT relaxed all but the 35 held atoms of the slab's 140 (Al₅₆O₈₄), in a periodic cell of 12.58 by 12.58 Å at 120° (1.37 nm²) that is 27.5 Å high.", "dft": "Plane-wave PAW DFT in our DFT code, with a cutoff of 570 eV (around which the plane waves fade out), the Γ point alone, Gaussian smearing of 0.02 eV and a dipole correction. Each gas is one molecule in a box, at the same cutoff. Structures were converged on r²SCAN+rVV10's own forces, to 0.03 eV/Å unless a doubt says otherwise, by our optimiser, in which a learned potential only chooses the next point. Each energy is then a single point with a search for lower electronic states, magnetic ones included. The values in HSE06-D3(BJ), rev-vdW-DF2, RPBE and ωB97M-V are such single points on r²SCAN+rVV10's structures, and not those methods' own minima or saddles. RPBE has no dispersion term, so can put a state that dispersion binds, as it does a large adsorbed molecule, far too high.", "search": "Each changed surface was searched with the potential PET-MAD-S 1.6, learned from r²SCAN without spin, with D3(BJ) added, in 432 relaxations from random starts, short hot dynamics, ligands placed anew and hops of anions. Only forms in which every ligand is whole and bonded to some metal atom or the new centre, and no other metal atom has moved by over 1.6 Å, were counted. Those counts include a deeper search, from new starts and with more moves of anions, for the surface with 1 Hf in place of its Al atom, and 1 Cl adsorbed. Molecules' shapes and spins were searched with the learned potential OrbMol-v2. DFT relaxed the lowest one or few of each, and its own lowest is given. A lower form may exist."}, "known_errors": ["This sort of step hasn't been checked against measurements on surfaces.", "A search with twice the effort and another seed led DFT to a form of one of the changed surfaces over 0.1 eV lower in 11 of 46 repeated cases (by up to 1.33 eV). Those repeats were made without any deeper search. On halides, slabs with 1.5 to 2.1 times the atoms changed 12 cases' energies by 0.076 eV on average (2.1% of their mean size), and by at most 0.22. VASP, on the same structures and where it found the same total moments, changed 26 cases' energies by 0.035 eV on average (1.3% of their mean size), and by at most 0.18. A finer k-mesh changed 24 cases' energies by 0.007 eV on average (0.2% of their mean size), and by at most 0.08.", "With two or more ligands on the atom, one search alone can miss a far lower form. ", "Molecules and crystals passed our check of the changes between like cases, against measured or tabulated enthalpies, which include the vibrations that these energies lack. r²SCAN+rVV10's mean errors, with their shares of the enthalpies' mean size, were 0.17 eV (5%) for 19 sublimations of halides, 0.10 eV (9%) for 13 gaseous dimers and adducts, 0.31 eV (33%) for 9 gas reactions that each exchange two to four F for Cl (half of it from InF₃ alone) and 0.33 eV (35%) for 4 reactions that form gaseous acetylacetonates. In the first two groups its values mostly lie above the enthalpies. On r²SCAN+rVV10's structures the four shares were 4, 8, 50 and 52% in HSE06-D3(BJ); 11, 10, 39 and 46% in rev-vdW-DF2; 43, 42, 41 and 53% in RPBE; 4, 5, 35 and 24% in ωB97M-V.", "Energies are electronic ones, extrapolated to no smearing, with no zero-point, thermal or entropy terms and no spin–orbit coupling. They hold for this slab and coverage, and the slab's size wasn't varied for this case.", "These are differences between minima. No barrier was calculated, nor any decomposition of the ligands, and each gas is the one written molecule, though some would condense or form larger ones.", "A conversion counts from the free reagent and the bare surface, so it includes the binding of all that stays. The merely adsorbed reagent may lie far lower, so a negative value doesn't show that the oxide is etched."], "values": [{"quantity": "energy of the conversion", "definition": "[the starting surface] + HfCl₄ → [the surface with 1 Hf in place of its Al atom, and 1 Cl adsorbed] + AlCl₃", "eV": {"r²SCAN+rVV10": -0.45, "HSE06-D3(BJ)": -0.55, "rev-vdW-DF2": -0.43, "RPBE": -0.37, "ωB97M-V": -0.49}, "agreement": "The 4 methods with dispersion agree on the sign, and span 0.12 eV, or 27% of r²SCAN+rVV10's value. RPBE, without dispersion, has the same sign as r²SCAN+rVV10."}], "states": {"about": "All of these are r²SCAN+rVV10's, unless a key names another method. An atom's number is its place in the cell, and a bonded neighbour is any atom within about 1.3 times the sum of the covalent radii. A slab's gap and edges are those of the whole thin slab at its k-points, surface states and underside included, so they aren't the material's own. Where a molecule has no bound empty level, its LUMO is a state of its box. The dipole is the whole cell's, and is positive where its positive end is on top. Numbers differ from state to state. Positions are those of the reacting atom, its ligands and their bonded neighbours, or of the atoms around a vacancy, with the vacuum along +z.", "each": [{"state": "the starting surface", "formula": "Al₅₆O₈₄", "bonded_neighbours_Å": {"Al139": "O130 1.69, O126 1.69, O118 1.69"}, "bonds_that_tie_it_to_the_surface_Å": {"Al139": [1.69, 1.69, 1.69]}, "bader_charges_e": {"Al139": 2.55}, "gap_eV": {"r²SCAN+rVV10": 5.37, "HSE06-D3(BJ)": 6.18}, "band_edges_from_the_vacuum_eV": {"r²SCAN+rVV10": {"highest_filled": -6.65, "lowest_empty": -1.28}, "HSE06-D3(BJ)": {"highest_filled": -7.37, "lowest_empty": -1.19}}, "dipole_e_Å": 0.01, "positions_Å": "O118 10.56 3.56 12.62; O126 8.71 5.81 12.62; O130 7.69 3.08 12.62; Al139 8.98 4.15 12.76"}, {"state": "HfCl₄", "formula": "HfCl₄", "bonded_neighbours_Å": {"Hf1": "Cl5 2.30, Cl4 2.30, Cl2 2.30, Cl3 2.30"}, "bader_charges_e": {"Hf1": 2.39, "Cl5": -0.6}}, {"state": "the surface with 1 Hf in place of its Al atom, and 1 Cl adsorbed", "formula": "Al₅₅HfO₈₄Cl", "bonded_neighbours_Å": {"Hf140": "O118 1.92, O126 1.92, O130 1.92, Cl141 2.38"}, "bonds_that_tie_it_to_the_surface_Å": {"Hf140": [1.92, 1.92, 1.92]}, "ligands'_bonds_to_metal_atoms_Å": ["Cl: Cl141–Hf140 2.38"], "bader_charges_e": {"Hf140": 2.59, "Cl141": -0.71}, "gap_eV": {"r²SCAN+rVV10": 5.39, "HSE06-D3(BJ)": 6.22}, "band_edges_from_the_vacuum_eV": {"r²SCAN+rVV10": {"highest_filled": -7.18, "lowest_empty": -1.79}, "HSE06-D3(BJ)": {"highest_filled": -7.89, "lowest_empty": -1.68}}, "dipole_e_Å": -0.38, "positions_Å": "O118 10.57 3.56 12.62; O126 8.70 5.82 12.62; O130 7.68 3.07 12.62; Hf140 8.98 4.15 13.52; Cl141 8.98 4.15 15.91"}, {"state": "AlCl₃", "formula": "AlCl₃", "bonded_neighbours_Å": {"Al1": "Cl3 2.07, Cl2 2.07, Cl4 2.07"}, "bader_charges_e": {"Al1": 2.44, "Cl2": -0.81, "Cl3": -0.81, "Cl4": -0.81}, "homo_lumo_gap_eV": {"r²SCAN+rVV10": 6.52, "HSE06-D3(BJ)": 7.15}, "positions_Å": "Al1 7.82 7.93 7.70; Cl2 9.74 7.46 7.12; Cl3 6.27 7.79 6.35; Cl4 7.44 8.53 9.64"}]}, "run_times": ["r²SCAN+rVV10 relaxation in our DFT code, with the learned potential PET-MAD choosing the steps, 2 runs (140 to 141 atoms): 36 to 47 s each on 16 vCPUs (AMD EPYC).", "r²SCAN+rVV10 single point in our DFT code, with a search for lower electronic states, 2 runs (140 to 141 atoms): 47 to 249 s each on 16 vCPUs (AMD EPYC, Intel Xeon).", "search for low forms with the learned potential PET-MAD and D3(BJ), 4 runs (141 to 142 atoms): 1,661 to 5,005 s each on 16 vCPUs (AMD EPYC, Intel Xeon).", "search for low forms with the learned potential PET-MAD and D3(BJ) (140 atoms): 2,277 s on 32 vCPUs (Intel Xeon).", "rev-vdW-DF2 single point in our DFT code, with a search for lower electronic states, 2 runs (140 to 141 atoms): 32 to 38 s each on 16 vCPUs (AMD EPYC).", "RPBE single point in our DFT code, with a search for lower electronic states, 2 runs (140 to 141 atoms): 20 to 72 s each on 16 vCPUs (AMD EPYC, Intel Xeon).", "HSE06-D3(BJ) single point in our DFT code, with a search for lower electronic states (140 atoms): 16 s on one H200.", "ωB97M-V single point in our DFT code, with a search for lower electronic states (140 atoms): 20 s on one H200.", "search for a molecule's low forms with the learned potential OrbMol-v2, 2 runs (4 to 5 atoms): 9 to 10 s each on 8 vCPUs (AMD EPYC, Intel Xeon).", "r²SCAN+rVV10 relaxation of a molecule in our DFT code, with the learned potential OrbMol-v2 choosing the steps, 2 runs (4 to 5 atoms): 15 to 17 s each on 16 vCPUs (AMD EPYC).", "r²SCAN+rVV10 single point of a molecule in our DFT code, with a search for lower electronic states, 2 runs (4 to 5 atoms): 30 to 41 s each on 8 vCPUs (AMD EPYC).", "rev-vdW-DF2 single point of a molecule in our DFT code, with a search for lower electronic states, 2 runs (4 to 5 atoms): 22 to 23 s each on 8 vCPUs (AMD EPYC).", "RPBE single point of a molecule in our DFT code, with a search for lower electronic states, 2 runs (4 to 5 atoms): 10 to 12 s each on 8 vCPUs (AMD EPYC).", "HSE06-D3(BJ) single point of a molecule in our DFT code, with a search for lower electronic states (5 atoms): 12 s on one H100.", "ωB97M-V single point of a molecule in our DFT code, with a search for lower electronic states (5 atoms): 16 s on one H200.", "HSE06-D3(BJ) single point in our DFT code, with a search for lower electronic states (141 atoms): 289 s on 16 vCPUs (Intel Xeon).", "ωB97M-V single point in our DFT code, with a search for lower electronic states (141 atoms): 1,070 s on 16 vCPUs (Intel Xeon 6975P-C).", "HSE06-D3(BJ) single point of a molecule in our DFT code, with a search for lower electronic states (4 atoms): 23 s on 8 vCPUs (AMD EPYC).", "ωB97M-V single point of a molecule in our DFT code, with a search for lower electronic states (4 atoms): 54 s on 8 vCPUs (AMD EPYC)."]}